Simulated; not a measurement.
{"formula": "CaMgGa4", "space_group": "P-6m2", "property": "optical response and colour of a metal", "method": {"name": "r²SCAN", "program": "dft", "known_error": "In our tests on 21 metals, its reflectance near 633 nm missed the measured one by 4 percentage points in the median, but by 19 to 28 in copper, TiN and AuAl₂, and in an earlier test by 38 in VN."}, "notes": ["The spectrum is that of independent particles, without local fields or spin–orbit coupling. The free electrons' damping isn't calculated, but taken as 0.1 eV. The transitions between bands are smeared by 0.1 eV, and their lifetimes, which would smooth peaks and dips, are left out.", "A reflectance is a flat surface's at normal incidence, and the colour is that of its mirror reflection in daylight. They and ε are means over polarisations. The film is free-standing and has that mean ε, and the sunlight is AM1.5G. The sphere is far smaller than the wavelength, and a value for a range is a mean over photon energy.", "The lowest plasmon is taken as the first energy at which ε₁ rises through zero with an ε₂ under 2, or under 5 if that zero is sharp. The strongest peak of energy loss can lie far higher. Over 8 eV ε₁ often grazes zero, so the plasmon can be many eV wide, and another zero could have counted. Its energy hasn't been tested against measurement."], "values": {"unscreened_plasma_energy_of_free_electrons_eV": 3.52, "least_unscreened_plasma_energy_over_polarisations_eV": 2.66, "polarisation_of_plasmon_and_onset": "across c", "lowest_plasmon_eV": 13.51, "interband_onset_eV": null, "reflectance_percent": {"450 nm": 69, "550 nm": 70, "633 nm": 63, "650 nm": 63}, "permittivity_at_633_nm": {"ε1": 23, "ε2": 42}, "interband_ε2": {"0.5 eV": 1.7, "0.75 eV": 22, "1 eV": 28, "1.25 eV": 27, "1.5 eV": 34, "2 eV": 47, "3 eV": 19, "5 eV": 5.8}, "colour_CIELAB": {"L*": 86, "a*": -3, "b*": 0, "C*": 3}, "sunlight_absorbed_by_an_opaque_piece_percent": 39, "daylight_through_a_10_nm_film_percent": 7, "width_of_hyperbolic_range_eV": 0.12, "absorption_of_a_small_sphere_in_water_um2_per_um3": {"400 to 700 nm": 7.9, "700 to 1350 nm": 2.4}, "mean_interband_ε2_from_800_to_2500_nm": 24}, "structure": {"cell": {"a": 4.362, "c": 7.116}, "sites": [["Ca", "1a", 0, 0, 0], ["Mg", "1b", 0, 0, 0.5], ["Ga", "2h", "1/3", "2/3", 0.2156], ["Ga", "2i", "2/3", "1/3", 0.3065]], "relaxed_in": "r²SCAN", "starting_structure": "a calculated one from the Open Quantum Materials Database"}, "ground_state": {"method": "r²SCAN", "program": "dft", "energy_above_hull_meV_per_atom": 0, "magnetic_order": "none"}, "notes_on_the_results": {"notes": ["The free electrons' plasma energy is 3.52 eV (3.9 across c and 2.7 along c). The plasmon is given for light polarised across c, where the crystal conducts best. That polarisation's ε₁ first rises through zero at 0.60 eV, but with an ε₂ of 12 that is too damped to count as a plasmon. The lowest zero that is sharp, or has little loss, is the plasmon at 13.51 eV.", "Up to 8 eV, the mean ε₂ of the transitions between bands has a local peak of 55 at 2.1 eV. For light polarised across c, the ε₂ of the transitions between bands is already over 1 at 0.3 eV, the lowest energy that is looked at, so no onset is given. A clear window, in which it stays under 1 just above the plasmon, is looked for only where the plasmon lies under 5 eV.", "At 633 nm, by axis, ε is 38 + 47i across c and −6.5 + 33i along c. Depending on the polarisation, it reflects 63% across c and 65% along c, a contrast of 2 points.", "The absorption of a small sphere of it in water has no strong, clear peak between 0.5 and 5 eV, but rises to 61 μm² per μm³ by 5 eV. The sphere's plasmon needs ε₁ near −3.5 and a small ε₂.", "From 0.41 eV to 0.53 eV the crystal is hyperbolic: ε₁ is negative for one polarisation and positive for another, and in both larger in size than ε₂. The loss matters least at 0.45 eV, where ε is −35 + 17i across c and 20 + 8.3i along c. Its lower end is set by the positive ε₁, and just beyond it ε is 8.6 + 11i along c. Its upper end is set by the negative ε₁, and just beyond it ε is −11 + 12i across c."]}, "run_times": {"this_property": ["r²SCAN single point with independent-particle optics (6 atoms, 600 k-points, 40 empty bands, k·p interpolation between the k-points): 19 min on 4 vCPUs (AMD EPYC)."]}}